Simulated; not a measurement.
{"film": "amorphous In–Zn oxide (In:Zn = 2:1)", "defect": "an oxygen vacancy", "method": "Plane-wave PAW DFT in VASP 6.6.1, with the potentials In_d, Ga_d_GW, Zn, O and H, at 450 eV, in a periodic amorphous cell of about 72 metal atoms, made self-consistent at the one k-point (¼, ¼, ¼). Each run begins with a rough one in PBEsol, which in a charged cell gives a BRMIX warning, as it starts from neutral atoms. Every run is a single point at a structure that r²SCAN relaxed in our DFT code, in a cell that a learned potential had quenched. A defect's structure is a minimum from a search about one site. It needn't be the lowest there, nor its charge the stable one. The cell has one defect for about 100 O, and a uniform background cancels any charge. Its O are matched to the perfect film's by the least movement, which also names any vacant site, and a distance from the defect is from the nearest of that site and its H. r²SCAN and LAK are meta-GGAs, and HSE06 is a screened hybrid. A quadrupole coupling, as NMR sees it, is C_Q = eQV_zz/h, where V_zz is the largest principal value in size of the electric field gradient at the nucleus, with the atoms at rest and no spin. η is that tensor's asymmetry, from 0 to 1, and near 1 the sign of C_Q means little. Q is 2.85783 for ²H, −25.58 for ¹⁷O, 772 for ¹¹⁵In, 107 for ⁷¹Ga and 122 for ⁶⁷Zn, in mb (Pyykkö, Mol. Phys. 116, 1328, 2018), the last good to 8%. The cores are frozen, so their polarisation is left out. The atoms described are any H, any hydroxyl's O, the nearest metal to any H on metal and, where electrons are trapped, the nearby metal or pair of metals whose spheres gain most s electrons in r²SCAN. Beside an H, those must also match the metals that hold the electrons in our DFT code. If that leaves no O or no metal, the most changed one is added, which is that within 4 Å whose 1s level the defect moves most, up or down. In, Ga and Zn count as bonded to O within 2.65, 2.35 and 2.5 Å, and to H within 2.45, 2.2 and 2.25, and H to O within 1.3.", "film's_making": "The film is modelled by 8 cubic, periodic and stoichiometric cells of 168 atoms, with no surface and no hydrogen of their own. A learned potential cooled each from a melt, at 30 K/ps from 1,900 to 700 K, at no pressure. Most compositions were cooled more slowly, but those like this one then tend to crystallise. r²SCAN relaxed the cells to zero pressure, though a cube keeps a shear stress of about 1 GPa, and aged them: it put a vacancy (neutral, and +2) or a proton at each O, or a hydride beside each metal atom, relaxed, undid that and relaxed again, and kept any form that was over 0.04 eV lower with no O–O or metal–metal bond. A wider search can still find lower ones. A sputtered or ALD film isn't made so, and its structure may differ.", "known_errors": "Against PySCF's r²SCAN with all electrons in 11 small molecules, the gradients at In, Ga and Zn were on average 10 to 12% too small with the usual potentials, and 2 to 4% with semicore ones, which free the next s and p shells. With either they were about 4% too small at O, and 3% too large at H. In four cells of amorphous InGaZnO₄, semicore potentials raised In's by 10%, Ga's by 9% and Zn's by 4%. No value here is corrected for that. In five defects' cells with the usual potentials, a cutoff of 600 eV or four k-points moved an element's in r²SCAN by under 1% on average. No larger cell was tried, and no second code has repeated a film.", "lab_check": "Against seven measured couplings of Zn, Ga and O in crystalline oxides and hydroxides, r²SCAN's median miss was 20%, which misses our bar of 15%, LAK's 20% and HSE06's 18%. r²SCAN's were 20 to 26% too small at three Ga, 43% at the one Zn, and up to 17% too large at three O. With semicore potentials, which we tried afterwards, its median miss was 18%. We found none at In or H, or in a film.", "series": "Quadrupole couplings: oxygen vacancies in amorphous In–Zn oxide (In:Zn = 2:1)", "cell": {"name": "cell 2, site 166", "atoms_with_no_defect": "In48 Zn24 O96", "side_Å": 13.0, "film's_density_g/cm³": 6.48}, "charge": "+2", "metals_about_the_vacant_site_in_the_perfect_film": "In3Zn", "atoms_within_4_Å_of_the_defect_or_described_below,_by_their_numbers_in_this_cell,_xyz_in_Å": "the vacant site: 0.00 0.00 0.00; Zn 65: -0.31 1.64 -0.84; O 112: -1.59 0.13 -1.00; O 95: 0.66 1.62 0.90; In 29: -0.01 -0.37 2.06; O 116: 1.93 -0.87 1.08; In 35: -1.31 -1.90 -0.80; O 91: -0.51 -2.40 1.04; In 11: 2.63 1.02 0.42; O 161: -2.16 0.04 1.88; O 140: 0.53 -2.52 -1.59; O 123: 2.52 1.13 -1.65; In 12: 1.49 -2.91 0.45; O 105: -1.82 2.80 -0.27; In 37: -3.13 1.22 0.33; O 149: 0.42 3.01 -2.08; O 101: 0.76 0.96 3.54", "about_this_form": ["The film doesn't go back once this defect is undone, so its changes include a lasting rearrangement."], "nuclei": [{"nucleus": "¹⁷O of atom 116", "is": "the most changed O within 4 Å", "neighbours_(and_how_many_O_each_metal_has)": "In at 2.12 Å (5 O), In at 2.18 Å (6 O), In at 2.22 Å (5 O), In at 2.23 Å (6 O)", "from_the_defect_Å": 2.38, "in_the_perfect_film": "In at 2.07 Å (6 O), In at 2.09 Å (5 O), In at 2.11 Å (6 O)", "moved_from_there_Å": 1.02, "in_the_perfect_film_in_r²SCAN": {"C_Q_MHz": 2.65, "η": 0.53}, "C_Q_MHz": {"r²SCAN": -1.72, "LAK": -1.59, "HSE06": -1.83}, "η": {"r²SCAN": 0.62, "LAK": 0.56, "HSE06": 0.69}}, {"nucleus": "¹¹⁵In of atom 12", "is": "the most changed metal within 4 Å", "neighbours": "O at 2.08, 2.15, 2.18, 2.22, 2.29 and 2.34 Å; nearest metal In at 3.23 Å", "from_the_defect_Å": 3.3, "in_the_perfect_film": "O at 2.11, 2.14, 2.20, 2.21, 2.22 and 2.28 Å; nearest metal In at 3.17 Å", "moved_from_there_Å": 0.16, "in_the_perfect_film_in_r²SCAN": {"C_Q_MHz": 66, "η": 0.6}, "C_Q_MHz": {"r²SCAN": -210, "LAK": -209, "HSE06": -223}, "η": {"r²SCAN": 0.67, "LAK": 0.66, "HSE06": 0.68}}], "other_atoms_within_4_Å": {"columns": "the atom (and its neighbours), its distance from the defect in Å, C_Q in MHz in the perfect film in r²SCAN, the same here in r²SCAN, LAK and HSE06, and η here in r²SCAN", "rows": ["Zn 65 (4 O) 1.87 -27.2 -11.4 -11.5 -12.0 0.80", "O 112 (In2Zn2) 1.88 -3.22 3.54 3.35 3.70 0.55", "O 95 (In3Zn) 1.97 3.02 -2.95 -2.85 -3.01 0.48", "In 29 (6 O, was 5 O) 2.10 227 -58 -56 -61 0.51", "In 35 (4 O, was 5 O) 2.44 213 -248 -245 -266 0.50", "O 91 (In3Zn) 2.67 -2.09 -1.93 -1.85 -2.02 0.59", "In 11 (5 O, was 6 O) 2.85 278 188 186 198 0.55", "O 161 (In3Zn, was In2Zn) 2.87 5.31 -2.02 1.93 2.15 0.99", "O 140 (In3Zn) 3.02 2.85 2.97 2.62 3.25 0.91", "O 123 (In2Zn) 3.22 2.63 1.79 1.61 1.95 0.75", "O 105 (In3Zn) 3.36 1.90 2.41 2.34 2.52 0.59", "In 37 (5 O) 3.38 218 -197 -196 -210 0.06", "O 149 (In2Zn2) 3.69 2.42 1.73 1.66 1.81 0.79", "O 101 (In3) 3.74 3.15 3.79 3.38 4.09 0.25"]}, "run_times": ["r²SCAN ground state, with core levels and field gradients, in VASP, 2 runs (167 to 168 atoms): 731 to 737 s each on 16 vCPUs (AMD EPYC, Intel Xeon).", "LAK ground state, with core levels and field gradients, in VASP (167 atoms): 517 s on 16 vCPUs (AMD EPYC).", "HSE06 ground state, with core levels and field gradients, in VASP (167 atoms): 3,269 s on 16 vCPUs (AMD EPYC)."]}